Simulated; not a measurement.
{"fragment": "SiI3", "formula": "SiI3", "covered_by": "Si*, 9 in the cell, or 7.3 a nm²", "face": "tetragonal MoSi₂(112)", "about": "Part of a network of reactions for the thermal atomic layer deposition of MoSi2 on itself. The slab was cut from the crystal at rev-vdW-DF2's lattice (a = 3.215, c = 7.867 Å), and is 8.3 Å thick, with its lowest 57% of atoms held and Si outermost. In rev-vdW-DF2 it had the lowest surface energy of 19 endings of 9 low-index faces that aren't polar, each in its smallest cell, at chemical potentials midway between those of the film's equilibria with its two neighbouring solids. In rev-vdW-DF2's tests of this slab with Cl, CO and an adatom, a finer k-mesh than the energies' moved an energy of adsorption by up to 0.02 eV (1.8%), a wider cell (where the site was the same) by 0.03 eV (2.3%), and more held layers by 0.09 eV (7.4%), where the percentages are of those energies' mean size. Its outer atoms shift off their symmetric places, in patterns that lie within 0.02 eV a cell of one another. The film is taken to be this form of the crystal, though it may grow in another, or be amorphous.", "method": "Plane-wave PAW DFT in our DFT code. rev-vdW-DF2 made the structures and vibrations, from starts that learned potentials proposed, and r²SCAN+rVV10, optB88-vdW and RPBE are single points on those structures. optB88-vdW is close kin to rev-vdW-DF2, so their agreement shows little. RPBE has no dispersion, so it binds large fragments too weakly, to the slab and to each other. A star marks what is adsorbed. Energies are electronic, with no zero-point energy unless they say so. PET-MAD ran with D3 dispersion. The slab is Mo24Si60, with its lowest 48 atoms held, in a cell of 1.24 nm² by 27.5 Å, with a dipole correction. Its k-mesh is 2×2 shifted for structures and 3×3 for energies, which are extrapolated from a Gaussian smearing of 0.2 eV. Each energy had a search for lower electronic states. rev-vdW-DF2's also tested for a magnet, and the other methods have spin only where it found one. In a bond or a structure the slab's atoms are marked (s) and the layer's (l), and z is from the slab's highest atom under the layer alone. Atoms count as bonded within 1.22 times the sum of their covalent radii plus 0.1 Å, and hollows of different stacking aren't told apart. Wavenumbers are with the slab held still, so by the reduced mass the stretch of a bond to one of its atoms is too low, by up to about half where that atom is much the lighter. The layer is held still too, so the stretch of a heavy atom's bond to one of its light atoms can be several times too low. The layer serves as the surface. Its atoms stay near their places in the lowest arrangement found in which all touch the slab, and none of the slab's moves by over about 1.8 Å. Each energy is taken against that layer alone. Whatever the equation names is added to the whole layer. Whether such a layer would form, or last at a process's temperature, isn't tested here.", "the_layer_alone_in_rev-vdW-DF2": {"copies_by_their_bonds": {"Si to 1 Mo and 3 Si": 4, "Si to 1 Mo and 1 Si": 2, "Si to 1 Mo and 2 Si": 2, "Si to 2 Mo and 5 Si": 1}, "contacts_of_bonding_length_between_copies": {"Si–Si": 6}, "it_rebuilds_the_face": "It moves atoms of the slab by up to about 1.8 Å."}, "known_errors": ["Against 9 binding energies of H, O and small molecules on Ru, Rh and Ir, derived from measurements, the mean absolute error was 0.33 eV (29% of the mean size) in rev-vdW-DF2, 0.49 (43%) in r²SCAN+rVV10, 0.33 (29%) in optB88-vdW and 0.29 (25%) in RPBE. In rev-vdW-DF2, all of them were too strong. RPBE's error is mostly that of NH₃ and two alkanes, which it binds too weakly or not at all. In rev-vdW-DF2, 7 differences between them of over 0.2 eV (0.61 on average) were 25% off, and 100% had the right sign. So rev-vdW-DF2 missed our pass mark (0.2 eV and 25%, with differences under 50% off and 85% right in sign). Trends between faces are barely tested. No measured case had a halogen, a precursor or a large ligand, or was on Mo or a compound.", "That check is of clean faces. Among spectators only two values were checked, water's binding among O on Ru and CO's barrier to burning among O on Rh (with 0.44 of a layer, against the measured 0.5), and the mean absolute error was 0.18 eV (20% of the mean size) in rev-vdW-DF2, 0.33 (37%) in r²SCAN+rVV10, 0.18 (21%) in optB88-vdW and 0.27 (30%) in RPBE. These are too few for a pass.", "A lower arrangement may exist. A fragment that is no step's reactant has seldom had such a start.", "Of 161 random states and tops on covered faces, a search twice as long from another seed found one lower by over 0.1 eV for 29 (18%), by 1.12 eV at most, and only a higher one for 25. It found one for 1 of the 2 that had none.", "In 14 random cases with no spin in the narrower cells, VASP's r²SCAN+rVV10 gave the saddles' heights over their two ends within 0.008 eV of this program's on average (1.0% of their mean size), and 0.04 eV at worst."], "search": "The learned potential PET-MAD relaxed 112 starts, and then 64 changes to the lowest. Another learned potential relaxed the lowest again, with more starts. DFT relaxed 5 of the proposed structures.", "reaction": "3 HI(g) + SiH4(g) → SiI3* + 3.5 H2(g)", "its_energy_eV": {"covered": {"rev-vdW-DF2": -3.39, "r²SCAN+rVV10": -3.56, "optB88-vdW": -3.51, "RPBE": -2.06, "range": "1.50 eV, 48% of their mean size (0.17 eV without RPBE)", "signs": "agree"}, "clean": {"rev-vdW-DF2": -3.58, "r²SCAN+rVV10": -3.71, "optB88-vdW": -3.73, "RPBE": -2.41}}, "rise_from_the_clean_face_eV": {"rev-vdW-DF2": 0.19, "r²SCAN+rVV10": 0.15, "optB88-vdW": 0.22, "RPBE": 0.34, "range": "0.19 eV, 84% of their mean size (0.07 eV without RPBE)", "signs": "agree"}, "in_rev-vdW-DF2": {"bonded": "Si to 1 Si", "bonded_on_the_clean_face": "Si to 1 Si", "bonds_to_the_slab_Å": {"Si2–Si(l)": [2.36]}, "own_bonds_Å": {"I1–Si2": 2.49, "Si2–I3": 2.5, "Si2–I4": 2.48}, "bader_charge_e": -0.27, "bader_charges_e": {"I1": -0.42, "Si2": 1.02, "I3": -0.43, "I4": -0.44}, "work_function_eV": {"the_layer_alone": 4.63, "with_it": 4.76}, "wavenumbers_cm-1": "13 17 24 43 47 49 73 76 126 344 353 372", "structure_Å": "I1 0.00 0.00 3.35; Si2 -2.32 0.64 2.70; I3 -2.69 3.06 3.19; I4 -3.92 -0.65 4.10; Si(l) -3.00 0.30 0.47"}, "doubts": ["Some of these results are doubtful; see the notes after them."], "notes_on_the_results": {"doubts": ["SiI3* moves an atom of the slab or the layer by 1.03 Å, so it doesn't simply lie on the face as that was cut."]}, "run_times": ["a search for a fragment's layers with the learned potential PET-MAD (113 atoms): 2,237 s on 16 vCPUs (AMD EPYC).", "anneals by molecular dynamics, and relaxations with a learned potential, and not DFT (93 atoms): 83 s on one shared H100.", "relaxations with a learned potential, and not DFT, 2 runs (93 to 97 atoms): 1 to 15 s each on one shared H100.", "rev-vdW-DF2 relaxation of a slab in our DFT code, 10 runs (93 to 97 atoms): 57 to 191 s each on 16 vCPUs (AMD EPYC, Intel Xeon).", "rev-vdW-DF2 single point on a slab in our DFT code, with a search for lower electronic states, 6 runs (93 to 97 atoms): 24 to 488 s each on 16 vCPUs (AMD EPYC, Intel Xeon).", "a search for a fragment's poses with the learned potential PET-MAD (97 atoms): 519 s on 16 vCPUs (AMD EPYC).", "r²SCAN+rVV10 single point on a slab in our DFT code, with a search for lower electronic states, 3 runs (93 to 97 atoms): 90 to 260 s each on 16 vCPUs (AMD EPYC, Intel Xeon).", "optB88-vdW single point on a slab in our DFT code, with a search for lower electronic states, 3 runs (93 to 97 atoms): 46 to 53 s each on 16 vCPUs (AMD EPYC, Intel Xeon).", "RPBE single point on a slab in our DFT code, with a search for lower electronic states, 3 runs (93 to 97 atoms): 70 to 130 s each on 16 vCPUs (AMD EPYC, Intel Xeon).", "rev-vdW-DF2 force constants of an adsorbate by finite differences in our DFT code (97 atoms): 870 s on 16 vCPUs (Intel Xeon)."]}